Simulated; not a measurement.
{"formula": "Na2Ti2As2O", "space_group": "I4/mmm", "property": "relaxed structure and ground state", "method": {"name": "LDA", "program": "dft", "in_general": "The crystal is relaxed with density functional theory in a plane-wave PAW code, using LDA, the local density approximation, with spin. DFT starts from a learned potential's guess (PET-MAD or PET-OMat) where that lies near the starting structure, and from the starting structure too where the guess goes far. A few collinear magnetic orders are tried wherever a moment survives, and the relaxation keeps the starting symmetry unless such an order lowers it. All this is at 0 K, for perfectly ordered crystals, without zero-point energy, spin–orbit coupling, a Hubbard U or long-range dispersion forces.", "caveats": ["Its PAW files were made for PBE, and in tests two programs' LDA formation energies typically differed by 0.01 eV per atom, and by 0.02 in oxides."]}, "structure": {"cell": {"a": 3.979, "c": 14.948}, "sites": [["Na", "4e", 0, 0, 0.1818], ["Ti", "4c", 0, 0.5, 0], ["As", "4e", 0, 0, 0.3812], ["O", "2a", 0, 0, 0]], "relaxed_in": "LDA", "starting_structure": "a calculated one from the Materials Project", "before_relaxation": {"space_group": "I4/mmm", "cell": {"a": 4.07, "c": 15.477}, "sites": [["Na", "4e", 0, 0, 0.182], ["Ti", "4c", 0, 0.5, 0], ["As", "4e", 0, 0, 0.3825], ["O", "2a", 0, 0, 0]]}}, "values": {"volume_Å3_per_atom": 16.9, "density_g_per_cm3": 4.32, "formation_energy_eV_per_atom": -1.374, "band_gap_eV": 0.0, "magnetic_order": "none"}, "notes_on_the_results": {"notes": ["Relaxed Na₂Ti₂As₂O: space group I4/mmm, 7 atoms in the primitive cell, 16.90 Å³ per atom, 4.32 g/cm³", "Neighbours: Na has 1 O at 2.72 Å and 5 As (4 at 2.97 and 1 at 2.98 Å) [NaOAs₅ octahedron, angles 71 to 109°]. Ti has 2 O at 1.99 Å (180° apart), 4 As at 2.67 Å and 4 Ti at 2.81 Å [TiO₂As₄ octahedron, angles 84 to 96°]. As has 4 Ti at 2.67 Å and 5 Na (4 at 2.97 and 1 at 2.98 Å). O has 4 Ti at 1.99 Å and 2 Na at 2.72 Å. The shortest Na–Ti distance is 3.37 Å and Na–Na 3.47 Å.", "Formation energy: −1.374 eV per atom, from bcc Na (space group Im-3m), ω-Ti (space group P6/mmm; LDA puts this form 24 meV per atom lower than hcp Ti), grey As (space group R-3m) and O₂ molecules.", "Magnetism: no moments. No lower state came from starting with parallel or opposed spins.", "Band gap (LDA): none, so it is a metal. The density of states at the Fermi level, averaged over about 0.1 eV, is 0.55 per eV per atom."]}, "run_times": {"this_calculation": ["The learned potential PET-MAD, first guess at the structure, which DFT may not use (7 atoms): 23 s on 4 vCPUs (AMD EPYC).", "LDA single point, 11 runs: from 6 s (7 atoms, 800 k-points) to 16 s (14 atoms, 200 k-points, spin-polarised, light settings) on 4 vCPUs, summing to 1.9 min.", "LDA single point (14 atoms, 288 k-points, spin-polarised, light settings): 28 s on 16 vCPUs (Intel Xeon).", "LDA relaxation (7 atoms, 400 k-points, 6 steps): 19 s on 4 vCPUs (Intel Xeon).", "LDA single point with band energies (7 atoms, 400 k-points, bands at 172 k-points): 14 s on 4 vCPUs (Intel Xeon).", "Together these used 19 vCPU-minutes."]}}